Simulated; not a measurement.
{"formula": "CaZn4Al2", "space_group": "I4/mmm", "property": "optical response and colour of a metal", "method": {"name": "r²SCAN", "program": "dft", "known_error": "In our tests on 21 metals, its reflectance near 633 nm missed the measured one by 4 percentage points in the median, but by 19 to 28 in copper, TiN and AuAl₂, and in an earlier test by 38 in VN."}, "notes": ["The spectrum is that of independent particles, without local fields or spin–orbit coupling. The free electrons' damping isn't calculated, but taken as 0.1 eV. The transitions between bands are smeared by 0.1 eV, and their lifetimes, which would smooth peaks and dips, are left out.", "A reflectance is a flat surface's at normal incidence, and the colour is that of its mirror reflection in daylight. They and ε are means over polarisations. The film is free-standing and has that mean ε, and the sunlight is AM1.5G. The sphere is far smaller than the wavelength, and a value for a range is a mean over photon energy.", "The lowest plasmon is taken as the first energy at which ε₁ rises through zero with an ε₂ under 2, or under 5 if that zero is sharp. The strongest peak of energy loss can lie far higher. Over 8 eV ε₁ often grazes zero, so the plasmon can be many eV wide, and another zero could have counted. Its energy hasn't been tested against measurement."], "values": {"unscreened_plasma_energy_of_free_electrons_eV": 6.69, "least_unscreened_plasma_energy_over_polarisations_eV": 6.6, "polarisation_of_plasmon_and_onset": "none, as they are those of the mean ε", "lowest_plasmon_eV": 13.43, "interband_onset_eV": null, "reflectance_percent": {"450 nm": 75, "550 nm": 74, "633 nm": 73, "650 nm": 73}, "permittivity_at_633_nm": {"ε1": -21, "ε2": 30}, "interband_ε2": {"0.5 eV": 81, "0.75 eV": 58, "1 eV": 56, "1.25 eV": 50, "1.5 eV": 41, "2 eV": 28, "3 eV": 12, "5 eV": 3.0}, "plasmonic_quality_−ε1/ε2_at_633_nm": 0.71, "colour_CIELAB": {"L*": 89, "a*": 0, "b*": -1, "C*": 1}, "sunlight_absorbed_by_an_opaque_piece_percent": 23, "daylight_through_a_10_nm_film_percent": 14, "width_of_hyperbolic_range_eV": 0.0, "absorption_of_a_small_sphere_in_water_um2_per_um3": {"400 to 700 nm": 8.3, "700 to 1350 nm": 2.7}, "mean_interband_ε2_from_800_to_2500_nm": 55}, "structure": {"cell": {"a": 6.771, "c": 5.198}, "sites": [["Ca", "2a", 0, 0, 0], ["Zn", "8h", 0.3076, 0.3076, 0], ["Al", "4d", 0, 0.5, 0.25]], "relaxed_in": "r²SCAN", "starting_structure": "a calculated one from the Alexandria database"}, "ground_state": {"method": "r²SCAN", "program": "dft", "energy_above_hull_meV_per_atom": 113, "magnetic_order": "none"}, "notes_on_the_results": {"notes": ["The free electrons' plasma energy is 6.69 eV (6.6 across c and 6.9 along c). With the transitions between bands, the lowest plasmon lies at 13.43 eV, where the mean ε₁ rises through zero and ε₂, with the free electrons' part, is 0.44.", "The mean ε₂ of the transitions between bands is already over 1 at 0.3 eV, the lowest energy that is looked at, so no onset is given. A clear window, in which it stays under 1 just above the plasmon, is looked for only where the plasmon lies under 5 eV.", "At 633 nm, by axis, ε is −27 + 31i across c and −8.3 + 28i along c. Depending on the polarisation, it reflects 78% across c and 65% along c, a contrast of 13 points.", "The absorption of a small sphere of it in water has no strong, clear peak between 0.5 and 5 eV, but rises to 103 μm² per μm³ by 5 eV. The sphere's plasmon needs ε₁ near −3.5 and a small ε₂."]}, "run_times": {"this_property": ["r²SCAN single point with independent-particle optics (7 atoms, 500 k-points, 250-point k-mesh for the optics, 76 bands, k·p interpolation between the k-points): 55 s on 4 vCPUs (Intel Xeon)."]}}